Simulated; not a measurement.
{"formula": "VNi2Ru", "space_group": "I-4m2", "property": "Bader charges", "method": {"name": "r²SCAN, with Bader's analysis of the density", "program": "our DFT code", "known_error": "In our tests on over 100 crystals, our DFT code's and VASP's mean charges of an element differed by 0.01 e in the median, and by about 0.3 e at most, in perchlorates, where our DFT code's match a calculation with all the electrons."}, "notes": ["Sites are numbered by element in the order of the structure's list, and are given only where an element's atoms differ by 0.05 e or more.", "A Bader charge is not an oxidation state: in a salt it's usually smaller, and in an alloy it also counts how the atoms share the space.", "Our own script averages the atoms' charges, and gives any maximum of the density on a bond between two like atoms of a non-metal or metalloid to those atoms.", "Electrons between the atoms, as in an electride, count as an atom's unless the density has a maximum there."], "caution": "The crystal's structure or ground state is in some doubt; see the notes after the results.", "values": {"mean_charges_e": {"V": 1.15, "Ni": -0.27, "Ru": -0.61}, "charges_of_unlike_sites_e": {"Ni1": -0.23, "Ni2": -0.31}, "mean_basin_volumes_Å3": {"V": 9.1, "Ni": 11.4, "Ru": 15.6}}, "structure": {"cell": {"a": 3.674, "c": 7.049}, "sites": [["V", "2a", 0, 0, 0], ["Ni", "2b", 0, 0, 0.5], ["Ni", "2c", 0, 0.5, 0.25], ["Ru", "2d", 0, 0.5, 0.75]], "relaxed_in": "r²SCAN", "starting_structure": "a calculated one from the Alexandria database"}, "ground_state": {"method": "r²SCAN", "program": "our DFT code", "energy_above_hull_meV_per_atom": 77, "magnetic_order": "ferrimagnetic"}, "notes_on_the_results": {"notes": ["The remaining notes are on the crystal's structure and ground state.", "DFT often gives a metal weak moments that the real one lacks, so this one's may not be real."]}, "run_times": {"this_property": ["Our DFT code, r²SCAN single point with Bader charges (4 atoms, 4,500 k-points, spin-polarised): 4.9 min on 4 vCPUs (Intel Xeon)."]}}